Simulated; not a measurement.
{"formula": "Ca3La4O9", "space_group": "R3", "property": "Seebeck coefficient against doping and temperature", "of": {"carriers": "electrons"}, "method": {"name": "Boltzmann equation at a constant relaxation time, on HSE06's bands with spin–orbit coupling, as our own script fitted them to its levels and r²SCAN's", "program": "The DFT code and BoltzTraP2 26.3.1", "known_error": "In our only tests with gaps over 1 eV in r²SCAN, on three oxides and TiCoSb, whose gaps reach 2.2 eV, it fell short of all 14 measured coefficients, typically by a third. Our checks add no k-points between the lines that a note describes, so a value can occasionally be off by several times what they show, above all where many bands cross near an edge, as in a supercell."}, "notes": ["Each mass is that of one parabolic band with as many electrons and the same conductivity or Seebeck coefficient.", "The values without an axis are for grains of all orientations side by side.", "While one sign of carrier conducts, the coefficient depends on how the relaxation time changes with energy, and not on its length. The second set of values has scattering in proportion to the density of states, which in doped crystals missed measurements by more, nearly always falling short, and sometimes had the wrong sign.", "The highest power factor is sought among the dopings of 10¹⁷ to 10²¹ per cm³ that give the coefficient the carriers' own sign, and leave the Fermi level within 0.5 eV of the gap.", "Doping only moves the Fermi level in the static crystal's bands, which is crude at 10²¹ per cm³. Phonon drag and polarons are left out, and whether the crystal can be so doped or so heated isn't calculated.", "The remaining notes are on the crystal's structure and ground state.", "The gap in r²SCAN is typically 20 to 30% too narrow, by our tests."], "caution": "The crystal's structure or ground state is in some doubt; see the notes after the results.", "structure": {"cell": {"a": 6.029, "c": 26.612}, "sites": [["Ca", "3a", 0, 0, 0], ["Ca", "3a", 0, 0, 0.1808], ["Ca", "3a", 0, 0, 0.5635], ["La", "3a", 0, 0, 0.3064], ["La", "3a", 0, 0, 0.4365], ["La", "3a", 0, 0, 0.7376], ["La", "3a", 0, 0, 0.8722], ["O", "9b", 0.0229, 0.6668, 0.036], ["O", "9b", 0.0269, 0.3381, 0.9225], ["O", "9b", 0.0233, 0.6948, 0.4857]], "relaxed_in": "r²SCAN", "starting_structure": "a guess, made by putting other elements into a known structure and scaling its cell"}, "values": {"net_doping_per_cm3": [1e+18, 1e+19, 1e+20, 1e+21], "seebeck_coefficient_microvolt_per_K": {"300 K": [-409, -218, -69, -16], "600 K": [-499, -304, -128, -23], "900 K": [-554, -357, -172, -39]}, "seebeck_coefficient_with_scattering_by_density_of_states_microvolt_per_K": {"300 K": [-361, -175, -38, 78], "600 K": [-448, -253, -83, 59], "900 K": [-499, -302, -119, 36]}, "seebeck_coefficient_by_axis_microvolt_per_K": {"a": {"300 K": [-409, -218, -70, -16], "600 K": [-500, -304, -129, -23], "900 K": [-555, -358, -173, -38]}, "c": {"300 K": [-409, -219, -67, -15], "600 K": [-498, -302, -126, -24], "900 K": [-552, -355, -171, -40]}}, "conductivity_over_relaxation_time_1e18_per_ohm_m_s": {"300 K": [0.053, 0.52, 4.8, 23], "600 K": [0.049, 0.49, 4.6, 21], "900 K": [0.043, 0.43, 3.9, 18]}, "conductivity_over_relaxation_time_by_axis_1e18_per_ohm_m_s": {"a": {"300 K": [0.053, 0.52, 4.8, 23], "600 K": [0.05, 0.49, 4.6, 21], "900 K": [0.044, 0.43, 4.0, 18]}, "c": {"300 K": [0.052, 0.52, 4.8, 22], "600 K": [0.049, 0.49, 4.5, 20], "900 K": [0.043, 0.42, 3.8, 17]}}, "fermi_level_above_the_conduction_band_bottom_eV": {"300 K": [-0.06, 0.01, 0.14, 0.48], "600 K": [-0.17, -0.05, 0.12, 0.44], "900 K": [-0.31, -0.13, 0.08, 0.39]}, "conductivity_mass_in_electron_masses": {"300 K": [0.54, 0.54, 0.58, 1.2], "600 K": [0.57, 0.57, 0.62, 1.4], "900 K": [0.65, 0.65, 0.71, 1.6]}, "seebeck_mass_in_electron_masses": {"300 K": [0.52, 0.52, 0.51, 0.52], "600 K": [0.52, 0.52, 0.53, 0.39], "900 K": [0.53, 0.53, 0.54, 0.43]}, "highest_power_factor_over_relaxation_time_1e10_W_per_m_K2_s": {"300 K": 2.9, "600 K": 7.6, "900 K": 12}, "doping_at_that_power_factor_per_cm3": {"300 K": 3e+19, "600 K": 8e+19, "900 K": 1e+20}, "seebeck_coefficient_at_that_power_factor_microvolt_per_K": {"300 K": -137, "600 K": -143, "900 K": -159}, "gap_of_these_bands_eV": 4.89}, "ground_state": {"method": "r²SCAN", "program": "dft", "energy_above_hull_meV_per_atom": 186, "magnetic_order": "none"}, "notes_on_the_results": {"notes": ["The bands are r²SCAN's, corrected by a fit to HSE06's own levels at 46 k-points. Near the edges the fit misses a point that is left out of it by about 3 meV, on average.", "The bands have a gap of 4.89 eV, against a gap of 3.82 eV in r²SCAN with spin–orbit coupling. HSE06 places f bands only roughly, so these results would be unreliable if the narrow f bands of La lay near a band edge, which this calculation doesn't tell.", "Within 0.3 eV of their bottom, the conduction bands have minima at Γ (one valley).", "The sums count the calculated bands' states within 1.2 eV of the band edges, with BoltzTraP2's limit on the Fermi function's argument (fd._FD_XMAX) set to 60. For the second set, our script finds the mean squared velocity at each energy in bins of 0.005 meV, on up to eight randomly shifted k-meshes.", "BoltzTraP2 interpolated the bands from 297 k-points that symmetry leaves distinct, and misses further points near the edges by about 1 meV. The crystal's lattice planes lie up to 8.9 Å apart, so each k-point near a band edge was put on a line of 16 across the zone, at right angles to those planes. As a check, the sums were repeated with lines of half as many, and with a Fourier series that is smoother from one line to the next, each time with other random shifts. That changes the given tables of Seebeck coefficients and conductivities by 1% or less, with a coefficient's size taken as at least 86 μV/K and at most 500.", "The remaining notes are on the crystal's structure and ground state.", "The crystal's relaxation moved far from the starting structure."]}, "run_times": {"this_property": ["r²SCAN+SOC single point with band energies, 5 runs (16 atoms, 32 k-points): from 12 s (bands at 4 k-points) to 53 s (bands at 41 k-points) on 16 vCPUs (AMD EPYC), summing to 2.3 min.", "Gaussian-process model of a hybrid's correction to the bands, 4 runs: 1 to 3 s each on 4 vCPUs (AMD EPYC), summing to 7 s.", "HSE06+SOC single point with band energies, 3 runs (16 atoms, 16 k-points, light settings): from 4.6 min (bands at 12 k-points) to 7.5 min (bands at 18 k-points) on 16 vCPUs (AMD EPYC), summing to 17 min.", "r²SCAN+SOC single point with band energies, 3 runs (16 atoms, 32 k-points, bands at 76 k-points): 51 s to 2.0 min each on 16 vCPUs (Intel Xeon), summing to 3.9 min.", "BoltzTraP2, band interpolation and Boltzmann transport, 3 runs (16 atoms, 32 bands): from 28 s (201 irreducible k-points) to 36 s (297 irreducible k-points) on 4 vCPUs (AMD EPYC), summing to 95 s.", "BoltzTraP2, band interpolation and search for valleys (16 atoms, 32 bands, 75 irreducible k-points): 5 s on 4 vCPUs (AMD EPYC).", "Together these used 6.4 vCPU-hours."]}}